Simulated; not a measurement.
{"formula": "BaPbSn2Se4", "space_group": "P2/m", "property": "Bader charges", "method": {"name": "r²SCAN+rVV10, with Bader's analysis of the density", "program": "our DFT code", "known_error": "In our tests on over 100 crystals, our DFT code's and VASP's mean charges of an element differed by 0.01 e in the median, and by about 0.3 e at most, in perchlorates, where our DFT code's match a calculation with all the electrons."}, "notes": ["Sites are numbered by element in the order of the structure's list, and are given only where an element's atoms differ by 0.05 e or more.", "A Bader charge is not an oxidation state: in a salt it's usually smaller, and in an alloy it also counts how the atoms share the space.", "Our own script averages the atoms' charges, and gives any maximum of the density on a bond between two like atoms of a non-metal or metalloid to those atoms.", "The values leave out spin–orbit coupling.", "The remaining notes are on the crystal's structure and ground state.", "The ground state's two gaps alone don't show whether spin–orbit coupling has inverted the bands.", "Without spin–orbit coupling, the gap in r²SCAN+rVV10 of a compound of Pb, Bi or Po can be far wider than the real one, as it is in PbTe and Bi₂Te₃.", "With spin–orbit coupling a gap in r²SCAN+rVV10 is usually too narrow, unless the bands are inverted, so it needn't be nearer the real one than the gap without."], "structure": {"cell": {"a": 7.572, "b": 4.376, "c": 7.612, "beta": 109.3}, "sites": [["Ba", "1a", 0, 0, 0], ["Pb", "1e", 0.5, 0.5, 0], ["Sn", "1f", 0, 0.5, 0.5], ["Sn", "1g", 0.5, 0, 0.5], ["Se", "2m", 0.2519, 0, 0.7378], ["Se", "2n", 0.2611, 0.5, 0.267]], "relaxed_in": "r²SCAN+rVV10", "starting_structure": "a calculated one from the Alexandria database"}, "values": {"mean_charges_e": {"Ba": 1.4, "Pb": 0.9, "Sn": 0.95, "Se": -1.05}, "charges_of_unlike_sites_e": {"Sn1": 0.92, "Sn2": 0.98, "Se1": -1.01, "Se2": -1.08}, "mean_basin_volumes_Å3": {"Ba": 26.6, "Pb": 27.3, "Sn": 24.5, "Se": 33.8}}, "ground_state": {"method": "r²SCAN+rVV10", "program": "our DFT code", "energy_above_hull_meV_per_atom": 80, "magnetic_order": "none"}, "run_times": {"this_property": ["Our DFT code, r²SCAN+rVV10 single point with Bader charges (8 atoms, 144 k-points): 46 s on 4 vCPUs (Intel Xeon)."]}}